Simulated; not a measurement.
{"formula": "Cu2ZnSi0.125Sn0.875S4", "space_group": "Pmn2_1", "property": "random alloy", "of": {"alloy": "Cu2ZnSi1-xSnxS4", "x": 0.875}, "method": {"name": "r²SCAN on a special quasirandom cell of 128 atoms, at 0 K and without the entropy of mixing; the gap is HSE06's without spin–orbit coupling, self-consistent on one k-point, plus what a dense mesh adds in the end members, and with degenerate band edges averaged", "program": "The DFT code, and icet 4.0 for the arrangement", "known_error": "In our tests on 80 compounds of Cu or Ag, HSE06 missed the measured gap by 0.35 eV on average, and was usually too narrow."}, "notes": ["In our tests two codes' mixing energies differed by up to 1.3 meV per atom, which here would be 0.10 eV in the interaction parameter.", "The cell holds only 2 Si atoms, so it is a rough stand-in for a random alloy, above all for the bowing.", "The distances are means over each shared site's 4 nearest atoms."], "values": {"band_gap_eV": 1.35, "band_gap_with_spin_orbit_eV": 1.35, "gap_type": "direct", "valence_top_at": "Γ", "conduction_bottom_at": "Γ", "bowing_at_this_x_eV": 0.55, "end_members_gaps_in_this_structure_eV": {"Cu2ZnSiS4": 2.67, "Cu2ZnSnS4": 1.22}, "mixing_energy_meV_per_atom": 3.4, "interaction_parameter_eV_per_shared_site": 0.246, "formation_energy_eV_per_atom": -0.577, "density_g_per_cm3": 4.54, "volume_Å3_per_atom": 19.59, "volume_above_vegards_law_percent": 0.0, "mean_nearest_neighbour_distances_Å": {"Si–S": 2.17, "Sn–S": 2.43}}, "structure": {"cell": {"a": 7.57, "b": 6.591, "c": 6.281}, "sites": [["Cu", "4b", 0.2504, 0.1686, 0], ["Zn", "2a", 0, 0.336, 0.4944], [{"Si": 0.125, "Sn": 0.875}, "2a", 0, 0.6645, 0.9948], ["S", "2a", 0, 0.3223, 0.8676], ["S", "2a", 0, 0.6722, 0.3774], ["S", "4b", 0.2544, 0.8431, 0.8637]], "relaxed_in": "r²SCAN", "starting_structure": "one between the relaxed Cu2ZnSiS4 and Cu2ZnSnS4, both begun in the structure of Cu2ZnSiS4, which is a measured one from the Crystallography Open Database"}, "ground_state": {"method": "r²SCAN", "program": "dft", "energy_above_hull_meV_per_atom": 13}, "notes_on_the_results": {"notes": ["Among measured and predicted phases the hull is of Cu3SnS4 (I-42m), ZnS (F-43m), Cu2ZnSiS4 (Pc) and SnS (Pnma), and lies 10 meV per atom below the end members in this structure, from which the mixing energy is taken.", "The structure is the supercell's average, in Cu2ZnSiS4's symmetry, and the atoms lie up to 0.24 Å from its sites. A learned potential took the relaxation's first steps, and DFT finished it.", "The formation energy is relative to fcc Cu, hcp Zn, grey Sn, diamond Si and orthorhombic S₈."]}, "run_times": {"this_property": ["r²SCAN single point, 2 runs (16 atoms): 17 s (150 k-points) and 30 s (36 k-points, spin-polarised) on 4 vCPUs (AMD EPYC).", "r²SCAN relaxation (16 atoms, 36 k-points, 4 steps): 11 s on 4 vCPUs (AMD EPYC).", "r²SCAN single point with band energies (16 atoms, 36 k-points, bands at 72 k-points): 8 s on 16 vCPUs (AMD EPYC).", "r²SCAN single point with band energies (16 atoms, 36 k-points, bands at 4 k-points): 16 s on 4 vCPUs (AMD EPYC).", "The learned potential PET-MAD, first guess at the structure, which DFT may not use (16 atoms): 13 s on 4 vCPUs (AMD EPYC).", "r²SCAN single point, 9 runs (16 atoms): from 14 s (36 k-points, light settings) to 32 s (64 k-points) on 4 vCPUs (AMD EPYC), summing to 3.6 min.", "r²SCAN relaxation, 2 runs: 22 s (16 atoms, 72 k-points, 5 steps) and 2.7 min (128 atoms, 2×2×2 k-mesh, 4 steps) on 16 vCPUs.", "r²SCAN relaxation, 2 runs (16 atoms): 17 s (36 k-points, 2 steps) and 19 s (24 k-points, 5 steps) on 4 vCPUs (AMD EPYC).", "r²SCAN single point with band energies, 2 runs: 24 s (16 atoms, 72 k-points, bands at 95 k-points) and 30 s (128 atoms, 1 k-point, bands at 1 k-point) on 16 vCPUs.", "r²SCAN single point with band energies, 3 runs (16 atoms): from 11 s (8 k-points, bands at 2 k-points) to 19 s (72 k-points, bands at 4 k-points) on 4 vCPUs (AMD EPYC), summing to 42 s.", "The learned potential PET-MAD, relaxations of the shaken end members, with the choice of their supercell (128 atoms): 70 s on 4 vCPUs (AMD EPYC).", "HSE06 single point with band energies, 4 runs (16 atoms, bands at 2 k-points): from 28 s (8 k-points) to 39 s (54 k-points) on 16 vCPUs (AMD EPYC), summing to 2.2 min.", "icet and the learned potential PET-MAD, search for a special quasirandom structure, and its relaxation to start DFT from (128 atoms): 49 s on 4 vCPUs (AMD EPYC).", "r²SCAN+SOC single point with band energies, 2 runs (16 atoms, 8 k-points, bands at 2 k-points): 30 to 37 s each on 4 vCPUs (AMD EPYC).", "HSE06 single point with unfolded bands (128 atoms, 1 k-point, bands at 1 k-point): 28 min on 32 vCPUs (AMD EPYC).", "Together these used 17 vCPU-hours.", "Its runs, timed or not, include those on its pure end members."]}}